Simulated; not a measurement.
{"formula": "C8H6BCl2N", "space_group": "P-1", "property": "refractive index and optical absorption", "method": {"name": "r²SCAN+rVV10 by independent particles, moved to HSE06's gap, without excitons, local fields, phonons or spin–orbit coupling", "program": "dft", "known_error": "In our tests on three crystals of molecules or rare-gas atoms the refractive index was 6 to 9% too high, partly because their relaxed cells are denser than the measured ones."}, "notes": ["Local fields, which are strong in a molecule or a molecular ion, would lower the index most along its bonds, and can halve the birefringence.", "The onsets rest on HSE06's gap, which is too narrow in such crystals, and leave out excitons, which lower a real edge and so take back much of that error, or reverse it. In our two tests, that gap lay 0.3 and 0.4 eV above the measured edge of absorption.", "Coordinates of k are in the reciprocal axes of the conventional cell.", "The remaining notes are on the crystal's structure and ground state.", "In a crystal of molecules, the gap in r²SCAN+rVV10 was typically 35 to 45% narrower than by G₀W₀ in our tests."], "structure": {"cell": {"a": 7.229, "b": 8.137, "c": 14.331, "alpha": 88.9, "beta": 76.92, "gamma": 88.52}, "sites": [["C", "2i", 0.0378, 0.4149, 0.1601], ["C", "2i", 0.0468, 0.5874, 0.1673], ["C", "2i", 0.1342, 0.3375, 0.0793], ["C", "2i", 0.1455, 0.681, 0.0944], ["C", "2i", 0.1946, 0.1023, 0.3263], ["C", "2i", 0.1863, 0.9289, 0.3314], ["C", "2i", 0.2232, 0.1919, 0.4005], ["C", "2i", 0.2096, 0.8469, 0.412], ["C", "2i", 0.2779, 0.2208, 0.5549], ["C", "2i", 0.2877, 0.8792, 0.5917], ["C", "2i", 0.3059, 0.1597, 0.6395], ["C", "2i", 0.3113, 0.9886, 0.659], ["C", "2i", 0.3378, 0.7188, 0.9401], ["C", "2i", 0.3766, 0.3799, 0.9005], ["C", "2i", 0.44, 0.6629, 0.8548], ["C", "2i", 0.4622, 0.493, 0.8341], ["H", "2i", 0.0293, 0.3527, 0.768], ["H", "2i", 0.0498, 0.6533, 0.7812], ["H", "2i", 0.151, 0.8132, 0.0985], ["H", "2i", 0.1737, 0.1661, 0.2625], ["H", "2i", 0.1606, 0.863, 0.2707], ["H", "2i", 0.2275, 0.3246, 0.3976], ["H", "2i", 0.2776, 0.3513, 0.5386], ["H", "2i", 0.3309, 0.2445, 0.6925], ["H", "2i", 0.3373, 0.9468, 0.7272], ["H", "2i", 0.3241, 0.8483, 0.9572], ["H", "2i", 0.4494, 0.5452, 0.2341], ["H", "2i", 0.4903, 0.2487, 0.1981], ["B", "2i", 0.2528, 0.4336, 0.996], ["B", "2i", 0.2486, 0.9386, 0.4967], ["N", "2i", 0.2491, 0.1189, 0.4842], ["N", "2i", 0.2453, 0.6128, 0.0103], ["Cl", "2i", 0.1056, 0.1253, 0.0762], ["Cl", "2i", 0.1874, 0.6337, 0.4129], ["Cl", "2i", 0.3125, 0.6705, 0.619], ["Cl", "2i", 0.4221, 0.1728, 0.8714]], "relaxed_in": "r²SCAN+rVV10", "starting_structure": "a measured one from the Crystallography Open Database"}, "values": {"refractive_index_at_long_wavelengths": 1.89, "electronic_permittivity": 3.59, "refractive_index_at_589_nm": 1.98, "refractive_index_at_589_nm_by_polarisation": {"at 4° from a": 1.68, "perpendicular to the ab plane": 2.05, "along b": 2.17}, "birefringence_at_long_wavelengths": 0.416, "birefringence_at_589_nm": 0.488, "abbe_number": 13, "onset_of_direct_absorption_at_1_per_μm_eV": 3.79, "onset_above_band_gap_eV": 0.0, "onset_of_direct_absorption_at_10_per_μm_eV": 3.82, "direct_absorption_at_589_nm_per_μm": 0, "efficiency_of_an_ideal_solar_cell_0.5_μm_thick_by_direct_absorption_percent": 0.3}, "ground_state": {"method": "r²SCAN+rVV10", "program": "dft", "energy_above_hull_meV_per_atom": 320, "magnetic_order": "none"}, "notes_on_the_results": {"notes": ["Every transition is moved up by 0.72 eV, which makes the least direct gap 3.79 eV, as in HSE06. That is also its band gap.", "The transition across r²SCAN+rVV10's least direct gap, at the zone-boundary point k = (0, 0.5, 0.5), is weak: its Kane energy 2|p|²/m is 0.79 eV, as a mean over polarisations. Several states lie at each end, and the Kane energy is summed over those at one end. The first transition at that point whose mean Kane energy is 1 eV or more lies 0.52 eV higher. But absorption is strong just above that gap, so the transition across the least direct gap doesn't describe the edge.", "Some polarisation reaches 1 per μm at 3.79 eV, and at 3.96 eV all of them do, a spread of 0.17 eV. The first polarisation lies at 3° from b and the last at 36° from a, 89° apart.", "Up to 11 eV, the mean ε₂, smoothed by 0.1 eV, has peaks of 8.1 at 4.4 eV, 2.1 at 6.0 eV, 2.2 at 7.6 eV and 2.8 at 9.4 eV.", "The remaining notes are on the crystal's structure and ground state.", "Its volume ends 5% smaller than in the measured structure from which it began. The calculation leaves out thermal and zero-point expansion."]}, "run_times": {"this_property": ["HSE06 single point with band energies (72 atoms, 12 k-points, bands at 6 k-points): 78 s on 32 vCPUs (Intel Xeon).", "r²SCAN+rVV10 single point with independent-particle optics (72 atoms, 24 k-points, 12-point k-mesh for the optics, 308 bands, k·p interpolation between the k-points): 41 s on 16 vCPUs (AMD EPYC).", "r²SCAN+rVV10 single point with independent-particle optics (72 atoms, 24 k-points, 1 k-point for the optics, 105 empty bands): 46 s on 16 vCPUs (AMD EPYC).", "Together these used 65 vCPU-minutes."]}}